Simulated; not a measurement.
{"series": "XPS lines: A vacancy of O (3-fold in the interior), in a stack of orthorhombic Hf₀.₅Zr₀.₅O₂ between TiN(111) electrodes with 5.6 more O per nm², by its depth", "what_changes": "its depth. The atom with the hole differs too, as each member says", "about": "These values are gathered from the members' own records, and the series may have further members that aren't given here. A pair of members is compared in the methods that have both. The methods disagree on it if two put it in opposite orders, each by more than any stated margin, and it's otherwise too close to tell if one is within that margin. Signs are counted likewise. A percentage is null where the mean size is within the margin. Agreement between methods doesn't show that they're right.", "quantities": [{"quantity": "the change that the defect makes in an atom's Hf 4f binding energy, in eV", "methods_and_checks": ["XPS binding energies by ΔSCF in VASP 6.6.1, with plane waves to 420 eV and PAW potentials, in the meta-GGA r²SCAN, the meta-GGA LAK and the GGA PBEsol, each self-consistent. A binding energy is the total energy with one core electron taken from one atom, less the ground state's, with the atoms held. The valence electrons relax about the hole. The hole is spherical and has no spin, and the other core electrons are frozen, so there are no multiplets, spin–orbit splittings, satellites or widths. The structures were relaxed beforehand in our DFT code's r²SCAN. The runs have the one k-point (¼, ¼, 0), 0.2 eV of Gaussian smearing and no spin. The electron goes to the Fermi level, so the cell stays neutral. The hole's periodic images are removed by this study's own model of a Gaussian charge between grounded plates, with the oxide's calculated optical permittivity. The metal's electrons screen the hole, partly on its own atom, whose gain is counted in the bands within about 1 eV of the Fermi level. Holes are made only in the metal and within about 5.5 Å of it, since in so small a cell a further one and its images can pull the oxide's conduction band down to the Fermi level. The defect has the lowest form that a search found near its site, from starts that were built by rule or proposed by learned potentials. It's named as it was built, and its bonds show what it became. Only a few of the added and near atoms have a hole. Most near ones were picked for a bond to an added atom or for the largest change of their potential in our DFT code, so they aren't typical. The Fermi level sets its charge. Its own images are removed by that model too, with the static permittivity and a charge that is fitted to the far atoms' levels. Each binding energy is calculated as a difference from the same line in a gas. A shift uses no measured value. Against measurements, this study's HSE06 values (r²SCAN's at metals) were off on average by 0.32 eV (28.4%) in 55 shifts of atoms at interfaces or defects (with the right sign in 50 of the 51 of 0.3 eV or more), 0.33 eV (12.1%) in 16 shifts between layers (with the right sign in 16 of the 16 of 0.3 eV or more) and 0.42 eV (42% of a typical shift of 1 eV) in 38 lines counted from another element's or from a metal's Fermi level. Our marks are 25% with nine right signs in ten for each of the first two groups, and 0.5 eV for the third. By those, the first misses. Without GeO₂'s values, whose miss led us to change Ge's PAW file, the first group was 0.29 eV (26.6%) off, and the first misses. 49 more measured values have no calculated one. A measured peak's assignment to a bonding is itself often inferred, and some were measured on another shell, as Ga's and Ge's 3d. As a test of the frozen core, HSE06's shifts between gas molecules were set against all-electron ΔSCF in PySCF: Hf 4f was, on average over 3 shifts, 0.29 eV (21%) too large. Each value is one atom's, in one small model, and atoms of one bonding differ by a few tenths of an eV in a glass. The core is frozen but for the hole."], "members": [{"member": "a vacancy of O (built at O146), 1.5 Å outside the electrode's outer plane at interface 1: Hf159, 2.1 Å from the defect's centre, with bonds to six O and one N", "note": "With the defect, N106 lies 3.0 Å from its own site in the clean stack; N106 has moved onto the site of O146; 4 bonds beyond the defect's own atoms have formed or broken, so the changes include a rearrangement of the stack. In r²SCAN, LAK and PBEsol the hole on Hf159 with the defect takes much of an electron from the metal, so its line is a well-screened state's, up to about 1 eV under the poorly screened one. In r²SCAN, LAK and PBEsol the hole on Hf159 in the clean stack takes much of an electron from the metal, so its line is a well-screened state's, up to about 1 eV under the poorly screened one.", "r²SCAN": -0.52, "LAK": -0.52, "PBEsol": -0.49}, {"member": "a vacancy of O (built at O172), 3.9 Å into the orthorhombic Hf₀.₅Zr₀.₅O₂ from the electrode's outer plane at interface 1: Hf162, 2.1 Å from the defect's centre, with bonds to six O", "note": "In r²SCAN, LAK and PBEsol the hole on Hf162 with the defect takes much of an electron from the metal, so its line is a well-screened state's, up to about 1 eV under the poorly screened one. In r²SCAN, LAK and PBEsol the hole on Hf162 in the clean stack takes much of an electron from the metal, so its line is a well-screened state's, up to about 1 eV under the poorly screened one.", "r²SCAN": -0.61, "LAK": -0.61, "PBEsol": -0.56}], "agreement": {"margin": 0.1, "all methods": {"on_each_member's_sign": {"agree": 2, "disagree": 0}, "on_each_pair's_order": {"agree": 0, "disagree": 0, "too_close_to_tell": 1}}, "LAK against r²SCAN": {"on_each_member's_sign": {"agree": 2, "disagree": 0}, "on_each_pair's_order": {"agree": 0, "disagree": 0, "too_close_to_tell": 1}, "mean_difference": 0.0, "mean_absolute_difference_as_percent_of_the_mean_size": 0.0, "mean_absolute_difference_in_changes_between_members_as_percent_of_their_mean_size": null}, "PBEsol against r²SCAN": {"on_each_member's_sign": {"agree": 2, "disagree": 0}, "on_each_pair's_order": {"agree": 0, "disagree": 0, "too_close_to_tell": 1}, "mean_difference": 0.04, "mean_absolute_difference_as_percent_of_the_mean_size": 7.1, "mean_absolute_difference_in_changes_between_members_as_percent_of_their_mean_size": null}}}, {"quantity": "the change that the defect makes in an atom's N 1s binding energy, in eV", "methods_and_checks": ["XPS binding energies by ΔSCF in VASP 6.6.1, with plane waves to 420 eV and PAW potentials, in the meta-GGA r²SCAN, the meta-GGA LAK and the GGA PBEsol, each self-consistent. A binding energy is the total energy with one core electron taken from one atom, less the ground state's, with the atoms held. The valence electrons relax about the hole. The hole is spherical and has no spin, and the other core electrons are frozen, so there are no multiplets, spin–orbit splittings, satellites or widths. The structures were relaxed beforehand in our DFT code's r²SCAN. The runs have the one k-point (¼, ¼, 0), 0.2 eV of Gaussian smearing and no spin. The electron goes to the Fermi level, so the cell stays neutral. The hole's periodic images are removed by this study's own model of a Gaussian charge between grounded plates, with the oxide's calculated optical permittivity. The metal's electrons screen the hole, partly on its own atom, whose gain is counted in the bands within about 1 eV of the Fermi level. Holes are made only in the metal and within about 5.5 Å of it, since in so small a cell a further one and its images can pull the oxide's conduction band down to the Fermi level. The defect has the lowest form that a search found near its site, from starts that were built by rule or proposed by learned potentials. It's named as it was built, and its bonds show what it became. Only a few of the added and near atoms have a hole. Most near ones were picked for a bond to an added atom or for the largest change of their potential in our DFT code, so they aren't typical. The Fermi level sets its charge. Its own images are removed by that model too, with the static permittivity and a charge that is fitted to the far atoms' levels. Each binding energy is calculated as a difference from the same line in a gas, and put on an absolute scale by the measured N 1s at 405.56 eV in NH₃ (as given in Huang, J. Chem. Theory Comput., 20, 7990, 2024). A shift uses no measured value. Against measurements, this study's HSE06 values (r²SCAN's at metals) were off on average by 0.32 eV (28.4%) in 55 shifts of atoms at interfaces or defects (with the right sign in 50 of the 51 of 0.3 eV or more), 0.33 eV (12.1%) in 16 shifts between layers (with the right sign in 16 of the 16 of 0.3 eV or more) and 0.42 eV (42% of a typical shift of 1 eV) in 38 lines counted from another element's or from a metal's Fermi level. Our marks are 25% with nine right signs in ten for each of the first two groups, and 0.5 eV for the third. By those, the first misses. Without GeO₂'s values, whose miss led us to change Ge's PAW file, the first group was 0.29 eV (26.6%) off, and the first misses. 49 more measured values have no calculated one. A measured peak's assignment to a bonding is itself often inferred, and some were measured on another shell, as Ga's and Ge's 3d. As a test of the frozen core, HSE06's shifts between gas molecules were set against all-electron ΔSCF in PySCF: N 1s was, on average over 5 shifts, 0.07 eV (2%) off. Each value is one atom's, in one small model, and atoms of one bonding differ by a few tenths of an eV in a glass. The core is frozen but for the hole."], "members": [{"member": "a vacancy of O (built at O146), 1.5 Å outside the electrode's outer plane at interface 1: N106, 0.0 Å from the defect's centre, with bonds to three Ti and two Hf", "note": "With the defect, N106 lies 3.0 Å from its own site in the clean stack; N106 has moved onto the site of O146; 4 bonds beyond the defect's own atoms have formed or broken, so the changes include a rearrangement of the stack.", "r²SCAN": -0.37, "LAK": -0.36, "PBEsol": -0.4}, {"member": "a vacancy of O (built at O351), 1.3 Å outside the electrode's outer plane at interface 2: N33, 3.0 Å from the defect's centre, with bonds to six Ti", "r²SCAN": -0.09, "LAK": -0.09, "PBEsol": -0.09}], "agreement": {"margin": 0.1, "all methods": {"on_each_member's_sign": {"agree": 1, "disagree": 0, "too_close_to_tell": 1}, "on_each_pair's_order": {"agree": 1, "disagree": 0}}, "LAK against r²SCAN": {"on_each_member's_sign": {"agree": 1, "disagree": 0, "too_close_to_tell": 1}, "on_each_pair's_order": {"agree": 1, "disagree": 0}, "mean_difference": 0.005, "mean_absolute_difference_as_percent_of_the_mean_size": 2.2, "mean_absolute_difference_in_changes_between_members_as_percent_of_their_mean_size": 3.6}, "PBEsol against r²SCAN": {"on_each_member's_sign": {"agree": 1, "disagree": 0, "too_close_to_tell": 1}, "on_each_pair's_order": {"agree": 1, "disagree": 0}, "mean_difference": -0.015, "mean_absolute_difference_as_percent_of_the_mean_size": 6.5, "mean_absolute_difference_in_changes_between_members_as_percent_of_their_mean_size": 10.7}}}, {"quantity": "the change that the defect makes in an atom's Ti 2p binding energy, in eV", "methods_and_checks": ["XPS binding energies by ΔSCF in VASP 6.6.1, with plane waves to 420 eV and PAW potentials, in the meta-GGA r²SCAN, the meta-GGA LAK and the GGA PBEsol, each self-consistent. A binding energy is the total energy with one core electron taken from one atom, less the ground state's, with the atoms held. The valence electrons relax about the hole. The hole is spherical and has no spin, and the other core electrons are frozen, so there are no multiplets, spin–orbit splittings, satellites or widths. The structures were relaxed beforehand in our DFT code's r²SCAN. The runs have the one k-point (¼, ¼, 0), 0.2 eV of Gaussian smearing and no spin. The electron goes to the Fermi level, so the cell stays neutral. The hole's periodic images are removed by this study's own model of a Gaussian charge between grounded plates, with the oxide's calculated optical permittivity. The metal's electrons screen the hole, partly on its own atom, whose gain is counted in the bands within about 1 eV of the Fermi level. Holes are made only in the metal and within about 5.5 Å of it, since in so small a cell a further one and its images can pull the oxide's conduction band down to the Fermi level. The defect has the lowest form that a search found near its site, from starts that were built by rule or proposed by learned potentials. It's named as it was built, and its bonds show what it became. Only a few of the added and near atoms have a hole. Most near ones were picked for a bond to an added atom or for the largest change of their potential in our DFT code, so they aren't typical. The Fermi level sets its charge. Its own images are removed by that model too, with the static permittivity and a charge that is fitted to the far atoms' levels. Each binding energy is calculated as a difference from the same line in a gas, and put on an absolute scale by the measured Ti 2p₃/₂ at 465.4 eV in TiCl₄ (as given in Kahk, Faraday Discuss., 236, 364, 2022). A shift uses no measured value. Against measurements, this study's HSE06 values (r²SCAN's at metals) were off on average by 0.32 eV (28.4%) in 55 shifts of atoms at interfaces or defects (with the right sign in 50 of the 51 of 0.3 eV or more), 0.33 eV (12.1%) in 16 shifts between layers (with the right sign in 16 of the 16 of 0.3 eV or more) and 0.42 eV (42% of a typical shift of 1 eV) in 38 lines counted from another element's or from a metal's Fermi level. Our marks are 25% with nine right signs in ten for each of the first two groups, and 0.5 eV for the third. By those, the first misses. Without GeO₂'s values, whose miss led us to change Ge's PAW file, the first group was 0.29 eV (26.6%) off, and the first misses. 49 more measured values have no calculated one. A measured peak's assignment to a bonding is itself often inferred, and some were measured on another shell, as Ga's and Ge's 3d. As a test of the frozen core, HSE06's shifts between gas molecules were set against all-electron ΔSCF in PySCF: Ti 2p was, in one shift, 0.29 eV (7%) too large. Each value is one atom's, in one small model, and atoms of one bonding differ by a few tenths of an eV in a glass. The core is frozen but for the hole."], "members": [{"member": "a vacancy of O (built at O146), 1.5 Å outside the electrode's outer plane at interface 1: Ti127, 2.1 Å from the defect's centre, with bonds to three N and two O", "note": "With the defect, N106 lies 3.0 Å from its own site in the clean stack; N106 has moved onto the site of O146; 4 bonds beyond the defect's own atoms have formed or broken, so the changes include a rearrangement of the stack.", "r²SCAN": -0.28, "LAK": -0.25, "PBEsol": -0.31}, {"member": "a vacancy of O (built at O351), 1.3 Å outside the electrode's outer plane at interface 2: Ti12, 2.1 Å from the defect's centre, with bonds to three N and two O", "r²SCAN": -0.24, "LAK": -0.21, "PBEsol": -0.26}], "agreement": {"margin": 0.1, "all methods": {"on_each_member's_sign": {"agree": 2, "disagree": 0}, "on_each_pair's_order": {"agree": 0, "disagree": 0, "too_close_to_tell": 1}}, "LAK against r²SCAN": {"on_each_member's_sign": {"agree": 2, "disagree": 0}, "on_each_pair's_order": {"agree": 0, "disagree": 0, "too_close_to_tell": 1}, "mean_difference": 0.03, "mean_absolute_difference_as_percent_of_the_mean_size": 11.5, "mean_absolute_difference_in_changes_between_members_as_percent_of_their_mean_size": null}, "PBEsol against r²SCAN": {"on_each_member's_sign": {"agree": 2, "disagree": 0}, "on_each_pair's_order": {"agree": 0, "disagree": 0, "too_close_to_tell": 1}, "mean_difference": -0.025, "mean_absolute_difference_as_percent_of_the_mean_size": 9.6, "mean_absolute_difference_in_changes_between_members_as_percent_of_their_mean_size": null}}}, {"quantity": "the change that the defect makes in an atom's O 1s binding energy, in eV", "methods_and_checks": ["XPS binding energies by ΔSCF in VASP 6.6.1, with plane waves to 420 eV and PAW potentials, in the meta-GGA r²SCAN, the meta-GGA LAK and the GGA PBEsol, each self-consistent. A binding energy is the total energy with one core electron taken from one atom, less the ground state's, with the atoms held. The valence electrons relax about the hole. The hole is spherical and has no spin, and the other core electrons are frozen, so there are no multiplets, spin–orbit splittings, satellites or widths. The structures were relaxed beforehand in our DFT code's r²SCAN. The runs have the one k-point (¼, ¼, 0), 0.2 eV of Gaussian smearing and no spin. The electron goes to the Fermi level, so the cell stays neutral. The hole's periodic images are removed by this study's own model of a Gaussian charge between grounded plates, with the oxide's calculated optical permittivity. The metal's electrons screen the hole, partly on its own atom, whose gain is counted in the bands within about 1 eV of the Fermi level. Holes are made only in the metal and within about 5.5 Å of it, since in so small a cell a further one and its images can pull the oxide's conduction band down to the Fermi level. The defect has the lowest form that a search found near its site, from starts that were built by rule or proposed by learned potentials. It's named as it was built, and its bonds show what it became. Only a few of the added and near atoms have a hole. Most near ones were picked for a bond to an added atom or for the largest change of their potential in our DFT code, so they aren't typical. The Fermi level sets its charge. Its own images are removed by that model too, with the static permittivity and a charge that is fitted to the far atoms' levels. Each binding energy is calculated as a difference from the same line in a gas, and put on an absolute scale by the measured O 1s at 539.9 eV in H₂O (as given in Huang, J. Chem. Theory Comput., 20, 7990, 2024). A shift uses no measured value. Against measurements, this study's HSE06 values (r²SCAN's at metals) were off on average by 0.32 eV (28.4%) in 55 shifts of atoms at interfaces or defects (with the right sign in 50 of the 51 of 0.3 eV or more), 0.33 eV (12.1%) in 16 shifts between layers (with the right sign in 16 of the 16 of 0.3 eV or more) and 0.42 eV (42% of a typical shift of 1 eV) in 38 lines counted from another element's or from a metal's Fermi level. Our marks are 25% with nine right signs in ten for each of the first two groups, and 0.5 eV for the third. By those, the first misses. Without GeO₂'s values, whose miss led us to change Ge's PAW file, the first group was 0.29 eV (26.6%) off, and the first misses. 49 more measured values have no calculated one. A measured peak's assignment to a bonding is itself often inferred, and some were measured on another shell, as Ga's and Ge's 3d. Of the shifts in the first two groups, O's 12 were 0.50 eV (32.1%) off. As a test of the frozen core, HSE06's shifts between gas molecules were set against all-electron ΔSCF in PySCF: O 1s was, on average over 15 shifts, 0.02 eV (1%) off. Each value is one atom's, in one small model, and atoms of one bonding differ by a few tenths of an eV in a glass. The core is frozen but for the hole."], "members": [{"member": "a vacancy of O (built at O328), 3.8 Å into the orthorhombic Hf₀.₅Zr₀.₅O₂ from the electrode's outer plane at interface 2: O320, 2.4 Å from the defect's centre, with bonds to two Hf and two Zr", "r²SCAN": 0.08, "LAK": 0.07, "PBEsol": 0.08}, {"member": "a vacancy of O (built at O328), 3.8 Å into the orthorhombic Hf₀.₅Zr₀.₅O₂ from the electrode's outer plane at interface 2: O366, 2.5 Å from the defect's centre, with bonds to three Ti and two Zr", "r²SCAN": 0.3, "LAK": 0.28, "PBEsol": 0.3}, {"member": "a vacancy of O (built at O351), 1.3 Å outside the electrode's outer plane at interface 2: O325, 2.9 Å from the defect's centre, with bonds to two Zr and one Hf", "r²SCAN": -0.12, "LAK": -0.14, "PBEsol": -0.09}], "agreement": {"margin": 0.1, "all methods": {"on_each_member's_sign": {"agree": 1, "disagree": 0, "too_close_to_tell": 2}, "on_each_pair's_order": {"agree": 3, "disagree": 0}}, "LAK against r²SCAN": {"on_each_member's_sign": {"agree": 2, "disagree": 0, "too_close_to_tell": 1}, "on_each_pair's_order": {"agree": 3, "disagree": 0}, "mean_difference": -0.0167, "mean_absolute_difference_as_percent_of_the_mean_size": 10.0, "mean_absolute_difference_in_changes_between_members_as_percent_of_their_mean_size": 2.4}, "PBEsol against r²SCAN": {"on_each_member's_sign": {"agree": 1, "disagree": 0, "too_close_to_tell": 2}, "on_each_pair's_order": {"agree": 3, "disagree": 0}, "mean_difference": 0.01, "mean_absolute_difference_as_percent_of_the_mean_size": 6.0, "mean_absolute_difference_in_changes_between_members_as_percent_of_their_mean_size": 7.1}}}, {"quantity": "the change that the defect makes in an atom's Zr 3d binding energy, in eV", "methods_and_checks": ["XPS binding energies by ΔSCF in VASP 6.6.1, with plane waves to 420 eV and PAW potentials, in the meta-GGA r²SCAN, the meta-GGA LAK and the GGA PBEsol, each self-consistent. A binding energy is the total energy with one core electron taken from one atom, less the ground state's, with the atoms held. The valence electrons relax about the hole. The hole is spherical and has no spin, and the other core electrons are frozen, so there are no multiplets, spin–orbit splittings, satellites or widths. The structures were relaxed beforehand in our DFT code's r²SCAN. The runs have the one k-point (¼, ¼, 0), 0.2 eV of Gaussian smearing and no spin. The electron goes to the Fermi level, so the cell stays neutral. The hole's periodic images are removed by this study's own model of a Gaussian charge between grounded plates, with the oxide's calculated optical permittivity. The metal's electrons screen the hole, partly on its own atom, whose gain is counted in the bands within about 1 eV of the Fermi level. Holes are made only in the metal and within about 5.5 Å of it, since in so small a cell a further one and its images can pull the oxide's conduction band down to the Fermi level. The defect has the lowest form that a search found near its site, from starts that were built by rule or proposed by learned potentials. It's named as it was built, and its bonds show what it became. Only a few of the added and near atoms have a hole. Most near ones were picked for a bond to an added atom or for the largest change of their potential in our DFT code, so they aren't typical. The Fermi level sets its charge. Its own images are removed by that model too, with the static permittivity and a charge that is fitted to the far atoms' levels. Each binding energy is calculated as a difference from the same line in a gas. A shift uses no measured value. Against measurements, this study's HSE06 values (r²SCAN's at metals) were off on average by 0.32 eV (28.4%) in 55 shifts of atoms at interfaces or defects (with the right sign in 50 of the 51 of 0.3 eV or more), 0.33 eV (12.1%) in 16 shifts between layers (with the right sign in 16 of the 16 of 0.3 eV or more) and 0.42 eV (42% of a typical shift of 1 eV) in 38 lines counted from another element's or from a metal's Fermi level. Our marks are 25% with nine right signs in ten for each of the first two groups, and 0.5 eV for the third. By those, the first misses. Without GeO₂'s values, whose miss led us to change Ge's PAW file, the first group was 0.29 eV (26.6%) off, and the first misses. 49 more measured values have no calculated one. A measured peak's assignment to a bonding is itself often inferred, and some were measured on another shell, as Ga's and Ge's 3d. As a test of the frozen core, HSE06's shifts between gas molecules were set against all-electron ΔSCF in PySCF: Zr 3d was, in one shift, 0.09 eV (4%) too large. Each value is one atom's, in one small model, and atoms of one bonding differ by a few tenths of an eV in a glass. The core is frozen but for the hole."], "members": [{"member": "a vacancy of O (built at O328), 3.8 Å into the orthorhombic Hf₀.₅Zr₀.₅O₂ from the electrode's outer plane at interface 2: Zr339, 2.1 Å from the defect's centre, with bonds to six O", "note": "In r²SCAN, LAK and PBEsol the hole on Zr339 with the defect takes much of an electron from the metal, so its line is a well-screened state's, up to about 1 eV under the poorly screened one. In LAK and PBEsol the hole on Zr339 in the clean stack takes much of an electron from the metal, so its line is a well-screened state's, up to about 1 eV under the poorly screened one.", "LAK": -0.47, "PBEsol": -0.49}, {"member": "a vacancy of O (built at O351), 1.3 Å outside the electrode's outer plane at interface 2: Zr339, 2.2 Å from the defect's centre, with bonds to six O", "note": "In PBEsol the hole on Zr339 with the defect takes much of an electron from the metal, so its line is a well-screened state's, up to about 1 eV under the poorly screened one. In LAK and PBEsol the hole on Zr339 in the clean stack takes much of an electron from the metal, so its line is a well-screened state's, up to about 1 eV under the poorly screened one.", "PBEsol": -0.41}]}]}